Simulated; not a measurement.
{"conductor": "Al (fcc)", "space_group": "Fm-3m (225)", "shape": "a free-standing wire along [111]", "atoms_in_the_bare_cut's_repeat": "Al199", "nominal_diameter_nm_at_r²SCAN's_lattice": 2.41, "series": ["The wires of Al (fcc) along [111]"], "about": "The ballistic conductance counts the channels that are open along the current, with the atoms at rest. It's the most that this perfect periodic structure could pass, with ideal contacts, and isn't a resistivity: a real line conducts far less once it's longer than a mean free path, and roughness can scatter its surface's states most.", "method": "Plane-wave PAW DFT in VASP, in r²SCAN, PBEsol and RPBE, at 450 eV, with the datasets Al, about 11 Å of vacuum and no dipole correction. The structure is r²SCAN's, and in PBEsol and RPBE it's scaled evenly to that method's own bulk volume, without being relaxed again. The self-consistent run, which gives the work function, has a Gaussian smearing of 0.06 eV, and k-points that span 60 Å or more. In its fixed potential we took the bands and their slopes at 30 k-points in r²SCAN, on a mesh that is 3 times as fine near the Fermi level. Our own script then continued each level linearly across its cell of that mesh, found the chemical potential at 300 K, and averaged the number of open channels over the electrons' energies. The bulk's values are calculated likewise, along the same direction. The nominal diameter and cross-section are those of a cylinder that holds the conductor's atoms at the bulk's mean volume for an atom. The excess energy is at 0 K, over as much of the bulk crystal as its atoms make. 1 fΩ m² is 10⁻¹⁵ Ω m², and one quantum is 77.5 µS.", "structure_found_by": "Of the round cuts of about this diameter through the crystal, we took the one that breaks the fewest bonds for its girth, by a count of bonds and not by DFT. It keeps r²SCAN's bulk lattice along its axis, in the shortest repeat. PBEsol relaxed all its atoms, both as cut and from a shaken start with no symmetry. The shaken one ended no lower, to within 43 meV, so r²SCAN then relaxed the other. Longer repeats and other packings weren't searched, so it needn't be the lowest form, and a real wire might reconstruct or break up. r²SCAN's relaxation has 0.1 eV of smearing, and k-points that span 40 Å or more. With those it also tried a start with parallel moments and one with mixed signs. No moment of 0.1 μB stayed that lowers the cell by 3 meV, so the final runs start with no spin.", "tests": "Our sums gave free electrons' exact conductance within 1% in one, two and three dimensions, but they can miscount at a node or a small gap, usually upwards, unless the mesh there is very fine. Several metals' bulk conductances are within about 1% of those that a second code, our DFT code, gave by another method, and CoSi's and CuAl2's within 3%. A finer mesh moved most tested bulks' by at most about 1%. In six wires, of Cu, Ru, Mo, NiAl, CoSi and NbAs, a cutoff of 600 eV, 5 Å more vacuum or denser k-points in the self-consistent run moved r²SCAN's conductance by at most 1.3%, its excess energy by 0.2% and its work function by 0.09 eV (2%). Two other settings matter more. ", "lab_check": "The conductance hasn't been checked against measurements. The work functions missed our check, on 24 clean faces of ten elements, in films of 1.5 nm or more, against Derry, Kern and Worth's recommended values (as arXiv:1902.07811 quotes them). On average r²SCAN's were 0.28 eV (5.9%) off, PBEsol's 0.20 eV (4.2%) and RPBE's 0.41 eV (8.7%), mostly too low, where our mark was 5%. Their changes between faces were 38 to 43% off, against a mark of 35%, though about 89% had the right sign.", "results": {"r²SCAN": {"ballistic_conductance_along": {"[111]": {"in_quanta_of_2e2_over_h": 34.5, "per_area_of_the_cross_section_per_fOhm_m2": 0.585, "the_bulk's_per_fOhm_m2": 1.41, "over_the_bulk's": 0.416, "quanta_with_the_chemical_potential_shifted_by_eV": {"-0.2": 32.5, "-0.1": 31.3, "+0.1": 38.0, "+0.2": 39.1}, "conductivity_over_the_bulk's_if_all_states_had_one_lifetime": 0.259}}, "density_of_states_at_the_chemical_potential_per_eV_and_atom_of_the_conductor": 0.376, "the_bulk's_density_of_states": 0.375, "work_function_eV": 4.11, "excess_energy_eV_per_atom": 0.186, "excess_energy_per_nominal_surface_J_m2": 1.14}, "PBEsol": {"lengths_scaled_by": 1.0072, "ballistic_conductance_along": {"[111]": {"in_quanta_of_2e2_over_h": 37.2, "per_area_of_the_cross_section_per_fOhm_m2": 0.622, "the_bulk's_per_fOhm_m2": 1.48, "over_the_bulk's": 0.421, "quanta_with_the_chemical_potential_shifted_by_eV": {"-0.2": 36.2, "-0.1": 33.9, "+0.1": 41.9, "+0.2": 42.4}, "conductivity_over_the_bulk's_if_all_states_had_one_lifetime": 0.262}}, "density_of_states_at_the_chemical_potential_per_eV_and_atom_of_the_conductor": 0.41, "the_bulk's_density_of_states": 0.405, "work_function_eV": 4.1, "excess_energy_eV_per_atom": 0.195, "excess_energy_per_nominal_surface_J_m2": 1.17}, "RPBE": {"lengths_scaled_by": 1.0187, "ballistic_conductance_along": {"[111]": {"in_quanta_of_2e2_over_h": 36.2, "per_area_of_the_cross_section_per_fOhm_m2": 0.592, "the_bulk's_per_fOhm_m2": 1.46, "over_the_bulk's": 0.406, "quanta_with_the_chemical_potential_shifted_by_eV": {"-0.2": 37.3, "-0.1": 35.2, "+0.1": 43.5, "+0.2": 43.9}, "conductivity_over_the_bulk's_if_all_states_had_one_lifetime": 0.255}}, "density_of_states_at_the_chemical_potential_per_eV_and_atom_of_the_conductor": 0.418, "the_bulk's_density_of_states": 0.411, "work_function_eV": 4.01, "excess_energy_eV_per_atom": 0.156, "excess_energy_per_nominal_surface_J_m2": 0.91}}, "agreement_on_the_conductance_per_area": {"[111]": {"range_across_methods_as_percent_of_their_mean": 6, "it_is": "below the bulk's in every method"}}, "inside_the_wire": {"about": "In r²SCAN. The shares of the conductance along [111] weigh each state by its projections on the atoms' spheres, which favour d orbitals.", "a_bond_joins_atoms_of_the_ideal_cut_within_A": 3.38, "percent_of_the_bulk's_bonds_lost": 12, "mean_change_in_a_bond's_length_percent": -0.3, "widest_distance_across_between_nuclei_A": 23.3, "percent_of_atoms_that_lost_a_bond": 39, "percent_of_the_conductance_on_those": 40}, "structure_in_r²SCAN": {"repeat_A": [[6.908, 0.0, 0.0]], "currents'_directions": {"[111]": [1.0, 0.0, 0.0]}, "atoms_A": [["Al", 0.0, 8.625, 14.939], ["Al", 4.604, 9.436, 16.344], ["Al", 2.304, 10.248, 14.939], ["Al", 2.304, 7.814, 13.534], ["Al", 4.604, 7.002, 14.939], ["Al", 2.304, 7.814, 16.344], ["Al", 4.604, 9.436, 13.534], ["Al", 0.0, 11.069, 16.35], ["Al", 0.0, 6.181, 13.528], ["Al", 0.0, 11.069, 13.528], ["Al", 0.0, 8.625, 12.116], ["Al", 0.0, 8.625, 17.761], ["Al", 0.0, 6.181, 16.35], ["Al", 4.616, 11.875, 14.939], ["Al", 4.616, 7.0, 12.125], ["Al", 2.292, 10.25, 17.753], ["Al", 2.292, 5.375, 14.939], ["Al", 4.616, 7.0, 17.753], ["Al", 2.292, 10.25, 12.125], ["Al", 2.307, 12.693, 13.526], ["Al", 2.307, 7.815, 10.709], ["Al", 2.307, 12.693, 16.352], ["Al", 2.307, 5.367, 12.122], ["Al", 4.601, 11.883, 17.755], ["Al", 4.601, 9.435, 19.169], ["Al", 2.307, 5.367, 17.756], ["Al", 4.601, 11.883, 12.122], ["Al", 4.601, 9.435, 10.709], ["Al", 4.601, 4.557, 13.526], ["Al", 4.601, 4.557, 16.352], ["Al", 2.307, 7.815, 19.169], ["Al", 0.025, 13.522, 14.939], ["Al", 0.025, 6.176, 10.698], ["Al", -0.025, 11.074, 19.18], ["Al", -0.025, 3.728, 14.939], ["Al", -0.025, 11.074, 10.698], ["Al", 0.025, 6.176, 19.18], ["Al", 0.0, 13.509, 17.759], ["Al", 0.0, 3.741, 12.119], ["Al", 0.0, 13.509, 12.119], ["Al", 0.0, 8.625, 9.299], ["Al", 0.0, 8.625, 20.578], ["Al", 0.0, 3.741, 17.759], ["Al", 4.632, 14.298, 13.534], ["Al", 4.632, 7.006, 9.324], ["Al", 4.632, 14.298, 16.344], ["Al", 4.632, 4.572, 10.729], ["Al", 2.276, 12.678, 19.149], ["Al", 2.276, 2.952, 13.534], ["Al", 2.276, 10.244, 20.554], ["Al", 2.276, 2.952, 16.344], ["Al", 2.276, 12.678, 10.729], ["Al", 2.276, 10.244, 9.324], ["Al", 4.632, 7.006, 20.554], ["Al", 4.632, 4.572, 19.149], ["Al", 2.324, 15.119, 14.939], ["Al", 2.324, 5.378, 9.315], ["Al", 4.584, 11.872, 20.563], ["Al", 4.584, 2.131, 14.939], ["Al", 2.324, 5.378, 20.563], ["Al", 4.584, 11.872, 9.315], ["Al", 4.594, 14.336, 10.701], ["Al", 2.314, 7.81, 7.874], ["Al", 4.594, 14.336, 19.177], ["Al", 4.594, 9.44, 22.004], ["Al", 4.594, 9.44, 7.874], ["Al", 2.314, 15.151, 12.112], ["Al", 2.314, 15.151, 17.766], ["Al", 2.314, 2.914, 10.701], ["Al", 4.594, 2.099, 12.112], ["Al", 4.594, 2.099, 17.766], ["Al", 2.314, 7.81, 22.004], ["Al", 2.314, 2.914, 19.177], ["Al", -0.025, 11.089, 7.853], ["Al", 0.025, 15.993, 13.53], ["Al", 0.025, 6.161, 7.853], ["Al", 0.025, 15.993, 16.348], ["Al", 0.025, 3.721, 9.262], ["Al", -0.025, 13.529, 20.616], ["Al", -0.025, 1.257, 13.53], ["Al", -0.025, 11.089, 22.024], ["Al", -0.025, 1.257, 16.348], ["Al", 0.025, 6.161, 22.024], ["Al", -0.025, 13.529, 9.262], ["Al", 0.025, 3.721, 20.616], ["Al", 4.65, 4.574, 7.922], ["Al", 2.258, 12.676, 21.956], ["Al", 2.258, 12.676, 7.922], ["Al", 4.65, 16.727, 14.939], ["Al", 2.258, 0.523, 14.939], ["Al", 4.65, 4.574, 21.956], ["Al", 0.0, 8.625, 6.471], ["Al", 0.0, 15.959, 19.173], ["Al", 0.0, 1.291, 10.705], ["Al", 0.0, 8.625, 23.407], ["Al", 0.0, 15.959, 10.705], ["Al", 0.0, 1.291, 19.173], ["Al", 2.27, 15.105, 9.325], ["Al", 4.638, 16.726, 12.134], ["Al", 4.638, 7.003, 6.521], ["Al", 4.638, 16.726, 17.744], ["Al", 4.638, 2.145, 9.325], ["Al", 2.27, 15.105, 20.552], ["Al", 2.27, 0.524, 12.134], ["Al", 2.27, 10.247, 23.357], ["Al", 4.638, 2.145, 20.552], ["Al", 2.27, 10.247, 6.521], ["Al", 2.27, 0.524, 17.744], ["Al", 4.638, 7.003, 23.357], ["Al", 2.356, 5.399, 6.523], ["Al", 4.552, -0.277, 13.525], ["Al", 4.552, 11.851, 23.355], ["Al", 4.552, 14.3, 7.937], ["Al", 4.552, 11.852, 6.523], ["Al", 2.356, 17.527, 13.525], ["Al", 2.356, 17.527, 16.353], ["Al", 2.357, 2.95, 7.937], ["Al", 4.552, 14.3, 21.941], ["Al", 4.552, -0.277, 16.353], ["Al", 2.356, 5.398, 23.355], ["Al", 2.356, 2.95, 21.941], ["Al", 0.068, 18.493, 14.939], ["Al", 0.068, 3.691, 6.393], ["Al", -0.068, 13.559, 23.484], ["Al", -0.068, -1.243, 14.939], ["Al", -0.068, 13.559, 6.393], ["Al", 0.068, 3.691, 23.484], ["Al", 4.584, 16.801, 9.287], ["Al", 4.584, 16.801, 20.591], ["Al", 4.584, 9.432, 24.846], ["Al", 4.584, 9.432, 5.032], ["Al", 2.324, 17.608, 10.684], ["Al", 2.324, 7.818, 5.032], ["Al", 2.324, 17.608, 19.194], ["Al", 2.324, 0.449, 9.287], ["Al", 4.584, -0.358, 10.684], ["Al", 4.584, -0.358, 19.194], ["Al", 2.324, 7.818, 24.846], ["Al", 2.324, 0.449, 20.591], ["Al", 0.074, 18.516, 17.737], ["Al", -0.074, -1.266, 12.141], ["Al", -0.074, 15.994, 7.772], ["Al", -0.074, 11.147, 4.974], ["Al", 0.074, 18.516, 12.141], ["Al", 0.074, 6.103, 4.974], ["Al", 0.074, 1.256, 7.772], ["Al", -0.074, 15.994, 22.106], ["Al", -0.074, 11.147, 24.904], ["Al", -0.074, -1.266, 17.737], ["Al", 0.074, 6.103, 24.904], ["Al", 0.074, 1.256, 22.106], ["Al", 4.695, 19.132, 16.313], ["Al", 2.213, 15.068, 23.351], ["Al", 2.213, -1.882, 13.565], ["Al", 2.213, 12.688, 24.725], ["Al", 2.213, 15.068, 6.527], ["Al", 2.213, 12.689, 5.153], ["Al", 4.695, 19.132, 13.565], ["Al", 4.695, 4.562, 5.153], ["Al", 4.695, 2.182, 6.527], ["Al", 2.213, -1.882, 16.313], ["Al", 4.695, 4.561, 24.725], ["Al", 4.695, 2.182, 23.351], ["Al", 0.0, 18.326, 20.54], ["Al", 0.0, -1.076, 9.338], ["Al", 0.0, 18.326, 9.338], ["Al", 0.0, 8.625, 3.737], ["Al", 0.0, 8.625, 26.141], ["Al", 0.0, -1.076, 20.54], ["Al", 2.432, 2.96, 5.127], ["Al", 4.664, 19.126, 19.088], ["Al", 2.244, 17.468, 21.958], ["Al", 2.244, -1.876, 10.79], ["Al", 4.476, 14.29, 24.751], ["Al", 2.244, 10.282, 26.107], ["Al", 4.664, 6.968, 26.107], ["Al", 2.244, 17.469, 7.92], ["Al", 4.664, 19.126, 10.79], ["Al", 2.432, 19.955, 14.939], ["Al", 4.664, -0.218, 7.92], ["Al", 4.476, -2.705, 14.939], ["Al", 2.244, -1.876, 19.088], ["Al", 2.432, 2.96, 24.751], ["Al", 4.476, 14.29, 5.127], ["Al", 2.244, 10.282, 3.771], ["Al", 4.664, 6.968, 3.771], ["Al", 4.664, -0.218, 21.958], ["Al", 2.436, 19.934, 17.678], ["Al", 2.436, 0.598, 6.514], ["Al", 2.436, 19.935, 12.2], ["Al", 2.436, 5.343, 3.775], ["Al", 4.472, 16.652, 23.363], ["Al", 4.472, -2.684, 12.199], ["Al", 4.472, 11.907, 26.103], ["Al", 4.472, -2.685, 17.678], ["Al", 2.436, 5.343, 26.103], ["Al", 2.436, 0.598, 23.363], ["Al", 4.472, 16.652, 6.514], ["Al", 4.472, 11.907, 3.775]]}, "run_times": ["r²SCAN relaxation of a bulk crystal, in VASP, 2 runs (1 atoms): 12 to 28 s each on 16 vCPUs (AMD EPYC).", "r²SCAN bands of a bulk crystal, in VASP (1 atoms): 173 s on 16 vCPUs (AMD EPYC).", "PBEsol relaxation of a bulk crystal, in VASP, 2 runs (1 atoms): 6 to 7 s each on 16 vCPUs (AMD EPYC).", "PBEsol bands of a bulk crystal, in VASP (1 atoms): 65 s on 16 vCPUs (AMD EPYC).", "RPBE relaxation of a bulk crystal, in VASP, 2 runs (1 atoms): 6 to 8 s each on 16 vCPUs (AMD EPYC).", "RPBE bands of a bulk crystal, in VASP (1 atoms): 56 s on 16 vCPUs (AMD EPYC).", "PBEsol relaxation of a wire, in VASP, 2 runs (199 atoms): 32,995 to 37,868 s each on 32 vCPUs (AMD EPYC, Intel Xeon).", "r²SCAN relaxation of a wire, in VASP (199 atoms): 22,394 s on 32 vCPUs (Intel Xeon).", "r²SCAN single point of a wire, in VASP, 2 runs (199 atoms): 13,752 to 17,568 s each on 32 vCPUs (AMD EPYC).", "single point or bands in VASP, with no result as it passed its time limit: 60,004 s on 32 vCPUs (Intel Xeon).", "r²SCAN bands of a wire, in VASP (199 atoms): 51,510 s on 32 vCPUs (Intel Xeon).", "r²SCAN single point of a bulk crystal, in VASP (1 atoms): 54 s on 16 vCPUs (AMD EPYC).", "PBEsol bands of a wire, in VASP (199 atoms): 52,256 s on 32 vCPUs (AMD EPYC).", "PBEsol single point of a bulk crystal, in VASP (1 atoms): 13 s on 16 vCPUs (AMD EPYC).", "RPBE bands of a wire, in VASP (199 atoms): 45,544 s on 32 vCPUs (AMD EPYC).", "RPBE single point of a bulk crystal, in VASP (1 atoms): 50 s on 16 vCPUs (AMD EPYC)."]}